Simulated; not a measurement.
{"formula": "Mn3Am2Sb4S12", "space_group": "C2/m", "property": "Mössbauer parameters", "of": {"nucleus": "121Sb"}, "method": {"name": "r²SCAN", "program": "dft", "known_error": "In our tests its isomer shifts missed 16 measured ones by 0.5 mm/s on average, and its quadrupole couplings missed 83 measured ones of various elements, three of them Sb's, by 10% in the median."}, "notes": ["The parameters are for atoms at rest. Velocities are for the γ ray of 37.13 keV. The coupling is eQVzz, for the ground level's tabulated quadrupole moment Q of −543 mb (Stone, IAEA, INDC(NDS)-0833, 2021). A site's number counts its element's sites in the structure's order.", "The hyperfine field rests on the calculated magnetic order, leaves out its orbital and dipolar parts, and isn't given as a value. At Sb in Pd₂MnSb it was 15% too large (Phys. Rev. C 13, OSTI 7362589).", "The isomer shift is against InSb, from the density at the nucleus by a straight line that is fitted to the measured shifts of 16 sites. In our tests that line put InSb itself at +0.47 mm/s, and not at zero. How well it ranks similar crystals hasn't been tested.", "Spin–orbit coupling is left out, which can move the gradients at and beside Am and Sb. In our tests it moved some heavy elements' by next to nothing, and Bi's in Bi₂Se₃ by over half.", "The gradients are those of the magnetic state, whose order, uneven filling of the orbitals or slight distortion can give a site a gradient or an asymmetry that the structure's symmetry forbids.", "The remaining notes are on the crystal's structure and ground state.", "Nearly all the compounds of Am from which the hull is built are copies of like elements' compounds, so a missing competing phase is likelier than usual.", "A partly filled 5f shell has several states in r²SCAN, and a calculation can end in one that is up to 0.1 eV per atom above the lowest, with another gap and another ranking of the magnetic orders. In our tests against measurement, r²SCAN bound trivalent americium too weakly, by about 0.8 eV for each Am atom, and tetravalent by 0.4. So it can make americium divalent where it really isn't.", "The ground state's moments on americium are the spins alone, without the orbital moments that spin–orbit coupling brings. In trivalent americium, the usual kind, the orbital moment cancels the spin, so americium may really have no moment.", "Without a U, r²SCAN can turn an insulating sulfide or selenide with moments into a metal, as r²SCAN did GaV₄S₈ in our tests, though most such metals had no gap in HSE06 either.", "r²SCAN can give a metal moments that are too large, or that the real one lacks, and can choose the wrong order."], "caution": "The crystal's structure or ground state is in some doubt; see the notes after the results.", "structure": {"cell": {"a": 20.11, "b": 3.849, "c": 14.922, "beta": 126.72}, "sites": [["Mn", "2a", 0, 0, 0], ["Mn", "4i", 0.1993, 0, 0.3805], ["Am", "4i", 0.2422, 0, 0.135], ["Sb", "4i", 0.1089, 0, 0.55], ["Sb", "4i", 0.4598, 0, 0.1814], ["S", "4i", 0.0585, 0, 0.1955], ["S", "4i", 0.1652, 0, 0.8947], ["S", "4i", 0.2584, 0, 0.7063], ["S", "4i", 0.3412, 0, 0.5487], ["S", "4i", 0.4014, 0, 0.9787], ["S", "4i", 0.4093, 0, 0.3509]], "relaxed_in": "r²SCAN", "starting_structure": "a guess, made by putting other elements into another crystal's structure, with its cell estimated from like compounds, by learned potentials and a fit to DFT's volumes"}, "values": {"sites": {"Sb1": {"isomer_shift_mm_per_s": -5.64, "quadrupole_coupling_mm_per_s": 8.53, "Vzz_1e21_V_per_m2": -19.5, "asymmetry": 0.12, "Vzz_axis": "at 26° to its shortest bond (to S)", "contact_hyperfine_field_T": null}, "Sb2": {"isomer_shift_mm_per_s": -6.8, "quadrupole_coupling_mm_per_s": 7.02, "Vzz_1e21_V_per_m2": -16.0, "asymmetry": 0.24, "Vzz_axis": "towards a neighbouring S", "contact_hyperfine_field_T": null}}, "mean_isomer_shift_mm_per_s": -6.22}, "ground_state": {"method": "r²SCAN", "program": "dft", "energy_above_hull_meV_per_atom": 17, "magnetic_order": "antiferromagnetic", "kind_of_order_is_decided_in_this_method": false}, "notes_on_the_results": {"notes": ["At Sb1 the calculation gives a contact hyperfine field of size 0.9 T.", "At Sb2 the calculation gives a contact hyperfine field of size 15.4 T.", "By Löwdin's projections, Sb1's valence shell holds 1.84 s and 2.39 p electrons, of which the p orbital along the axis of Vzz holds 0.89 electrons, and the two across it 0.75 each on average; Sb2's valence shell holds 1.87 s and 2.30 p electrons, of which the p orbital along the axis of Vzz holds 0.83 electrons, and the two across it 0.73 each on average. These counts move charge from anions to cations, so they compare only between sites with like neighbours, and to about 0.03 electron. In our tests an imbalance of under 0.2 electron followed the gradient poorly. In a few test crystals an s electron was worth about −19 mm/s of shift, and a p electron +1.", "The remaining notes are on the crystal's structure and ground state.", "One compound that might be among its lowest competing phases, Am₆Sb₆S₁₇ (structure by analogy, space group P2_12_12_1, with 116 atoms in its primitive cell), went uncalculated, so the energy above the hull may be too low.", "The magnetic order is undecided, since the lowest states are too close to rank with confidence.", "The ground state's Fermi level lies about 0.3 eV below a gap of about 0.9 eV, with 4 holes between them for every 42 atoms. r²SCAN puts the filled 5f levels of americium too high and the empty ones too low, which can close a gap.", "Spin–orbit coupling takes the ground state's density of states at the Fermi level from 0.43 to 0.52 per eV per atom."]}, "run_times": {"this_property": ["r²SCAN single point with electric field gradients, 2 runs (42 atoms, spin-polarised): 4.9 min (96 k-points) and 11 min (150 k-points) on 16 vCPUs (Intel Xeon).", "r²SCAN single point (42 atoms, 160 k-points, spin-polarised): 17 min on 16 vCPUs (Intel Xeon).", "Together these used 8.6 vCPU-hours."]}}